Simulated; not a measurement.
{"defect": "P in place of Si", "passivant": "H", "place": "3.2 Å into the Si from interface 1, the upper (001) face of Si under Al₂O₃", "stack": "Al₂O₃ on Si(001)", "series": ["H beside an impurity on one Si site of Si (at Si86) in a stack of Al₂O₃ on Si(001), by the impurity"], "model": "The clean cell has 255 atoms and is 10.9 × 10.9 Å in the plane. It repeats 17 Å of Si and 15 Å of amorphous Al₂O₃, with no vacuum. The cell is a periodic stack of 17 Å of Si(001), at its own r²SCAN lattice in the plane, and 15 Å of amorphous Al₂O₃, of about 3.2 g/cm³. The channel's two faces have 24 Si–O and 4 Si–H bonds, and 2 Si–Si between their own atoms. The film has just enough oxygen to close every shell. The learned potentials NEP89 and PET-MAD melted the film and cooled it over about 110 ps, with restraints that kept the faces' chosen bonds, the layers and a small dipole, and kept it from crystallising. It was chosen from several such quenches for a clean gap and a weak field in the channel, in r²SCAN. r²SCAN made and undid 12 defects in it, to let it settle, and relaxed its atoms and its period. A real interface has many local structures, and this is only one model. The disorder of so small a cell leaves a built-in field of about 0.7 V/nm in the film, in HSE06, which shifts its levels with depth.", "method": "Plane-wave PAW DFT in our DFT code, with waves that fade out about a cutoff of 510 eV and end at 561, the one k-point (¼, ¼, ¼) and 0.01 eV of Gaussian smearing. The meta-GGA r²SCAN and the screened hybrid HSE06 each relaxed all the atoms, at a fixed lattice. The learned potential PET-MAD, which knows no charge, relaxed 46 starts of the bare defect and 80 with the passivant, and proposed their forms. Rough neutral single points, and then the relaxed states' orbitals, suggested which charges could be stable with the Fermi level between about -0.3 and 1.4 eV on HSE06's scale below. No charge past ±4 was tried, nor past ±2 in a cell that differs from the clean one only by an O atom or an added H. r²SCAN relaxed the likeliest forms, and any that were built by rule, with the charge +1, 0 or −1 when bare and +2, +1, 0, −1 or −2 with the passivant. In each charge that the bare defect or the passivated one held, it also relaxed any new form among the lowest two that another learned potential found from those forms and 32 or more distortions. For the bare and the passivated defect that search had two rounds, whose starts and forms are counted together, repeats included. The second had more and other distortions, and handed up to twice as many forms to r²SCAN. HSE06 relaxed the lowest of them, and further starts. Each charge's lowest state was then solved again with a free spin and a search for lower electronic states. A charge counts only if it stays at the defect, and its periodic images are removed by this study's own solution of Komsa and Pasquarello's model for layered dielectrics. The single points are only of the charges that HSE06 holds. So small a cell can't show a shallow level. A layer's band edges are calculated apart, in the same functional on a k-mesh, and lined up by the potential at its inner atoms. They are the bulk material's, and lack a thin layer's confinement, though a monolayer's are those of the lone sheet. A crystal's have r²SCAN's shift from spin–orbit coupling, which nothing else has, and a glass's lie in the tails of its bands. No energy has vibrations or temperature.", "known_errors": "Against 10 measured activation energies of H₂'s reaction with dangling bonds and of the H's loss, with zero-point terms, HSE06 was 0.35 eV off on average (16% of their size). That missed our marks, but beat predicting no change between like cases. The others' mean misses were: HISS 0.36 eV (17%), r²SCAN 0.39 eV (18%). At the Si and Ge of a channel, its barriers counted from H₂ in the gas were on average 0.33 eV too low (21%), and its energies to free an H atom 0.48 eV too high (18%). Some of the measured barriers count from H₂ dissolved in the oxide, which could move that first error by 0.1 eV (6%) either way. Those are all in Si, SiGe, SiC or SiO₂, and no other material's, passivant's or step's energy was checked. r²SCAN's anharmonic X–H stretches were on average 2.6% from 12 measured ones, some of them on free surfaces. That failed our check, as it did no better between like cases than predicting no change. Against 10 measured levels of dangling bonds at Si and SiC under SiO₂, HSE06 was 0.58 eV off on average (28% of the gap). That failed our check, as it did no better between like cases than predicting no change. On Si its +1/0 levels were on average 0.31 eV too low (28%), and its 0/−1 levels 0.13 eV too high (12%). On SiC those of a C adatom over a second-layer C, which may not be the measured centre, were 2.01 eV too high (62%). Against 46 measured levels of main-group defects in bulk crystals, placed in the middle of such stacks' channels, HSE06 gave a value for 43, and was 0.13 eV off on average (7% of the gap). That missed our marks, but beat predicting no change between like cases. Against 24 measured levels of transition metals placed likewise, HSE06 was 0.18 eV off on average (13% of the gap). That passed our check. Against 9 measured levels in insulators, which are less surely assigned, HSE06 gave a value for 7, and was 0.54 eV off on average (8% of the insulator's calculated gap), mostly too low. That missed our marks, but beat predicting no change between like cases. Against 36 measured valence offsets at insulators, HSE06 was 0.73 eV off on average (36% of their size), mostly too low. That missed our marks, but beat predicting no change between like cases. HSE06's isotropic hyperfine couplings were a median of 22% from 9 measured ones. That missed our marks, but beat predicting no change between like cases. This stack's HSE06 barrier for holes from Si into amorphous Al₂O₃, as a mean over its interfaces, is 0.44 eV (14%) under the median of 4 laboratories' measurements, which span 0.8 eV. This stack's HSE06 barrier for electrons from the valence edge of Si into amorphous Al₂O₃, as a mean over its interfaces, is 0.74 eV (22%) under the median of 2 laboratories' measurements. A 4×4 k-mesh moved r²SCAN's formation energies of seven defects by up to 0.03 eV (about 1%) in a stack on Si that is 12 Å wide, and a Si vacancy's by 0.18 eV (about 5%) in one of 11 Å. The search for forms had one round unless the method says two, and it can miss a lower one, above all in a glass. After one round, a harder search put some charge over 0.1 eV lower in r²SCAN in 18 of 70 random defects, by 0.55 eV on average (19% of those formation energies) and up to 1.3. After two, a third round did so in 8 of 50 others, by 0.47 eV on average (23% of those formation energies) and up to 1.0. A state with fewer than two unpaired electrons had our DFT code's light search for lower electronic states, and its standard one lowered none of 180 such states. In 139 defects, VASP's r²SCAN levels on the same structures differed by 0.02 eV on average (0.8% of the first layer's HSE06 gap). In 73 cases drawn at random, a wider search from another seed found a passivated form over 0.1 eV lower in r²SCAN for 21, by up to 3.44 eV (74% of its binding energy). In 69 cases, VASP's r²SCAN binding energy on the same structures differed by 0.03 eV on average (0.5%).", "notes": ["In HSE06's charge +2 and 0 the passivant isn't bonded to P256, as it is in the rest. A level between the two sorts moves the passivant, which may have a barrier.", "The lone interstitial: In HSE06's charge +1 it brings the new bonds Si34–H256 and Si41–H256. In HSE06's charge −1 it brings the new bond Si37–H256.", "Bare: In HSE06 these atoms have left their sites in the clean stack, by up to 2.5 Å: in charge +1, O107. The energies and levels of such a charge include that rearrangement.", "Bare: In charge +1 the atoms ended in different forms in HSE06 and r²SCAN, so part of their difference is one of structure.", "Bare: In HSE06's charge +1 the stack has rebonded well beyond the defect, and an atom over 5 Å away has moved by over 1 Å. Its energy and levels include that rearrangement.", "Bare: None of the other charges that were tried gave HSE06 a deep level in that range. This cell can't show a shallow level."], "conventions": "Edges, levels and orbitals count from each functional's own valence edge of Si, where that layer comes nearest to the bare defect, though a lone interstitial inside that layer counts from the edge at its own place. A built-in field makes that edge vary with depth, which moves any energy that changes the charge. A binding energy is what it takes to remove the passivant, and a reaction energy is negative where passivation gives energy off. An energy at an edge or at mid-gap has the Fermi level there in Si, and each defect in its lowest held charge. Atoms keep their numbers in the clean stack, added ones follow those, and z runs across the layers. Each near atom is at its periodic image nearest the defect, so a bond may cross the cell's edge. An IAO charge is an atom's charge in our DFT code's intrinsic atomic orbitals.", "band_edges_eV": {"HSE06": {"Si": {"valence": 0.0, "conduction": 1.13}, "amorphous Al₂O₃": {"valence": -2.19, "conduction": 3.24}}, "HISS": {"Si": {"valence": 0.0, "conduction": 1.41}, "amorphous Al₂O₃": {"valence": -2.63, "conduction": 3.88}}, "TASK": {"Si": {"valence": 0.0, "conduction": 1.0}, "amorphous Al₂O₃": {"valence": -1.86, "conduction": 4.26}}, "r²SCAN": {"Si": {"valence": 0.0, "conduction": 0.76}, "amorphous Al₂O₃": {"valence": -1.59, "conduction": 2.78}}, "G₀W₀ from HSE06, in the bulk crystal, on HSE06's scale, with no like correction to the defect's levels": {"known_error": "G₀W₀'s edges aren't shown to be better than the hybrids'. It has no vertex terms or vibrations, its gap of Si is 1.41 eV, or 26% over the 1.12 measured at room temperature, and a start from r²SCAN made seven crystals' gaps 6 to 15% narrower.", "Si": {"valence": -0.55, "conduction": 0.86}}}, "binding_energy_eV": {"against a free H atom": {"with both in charge +1": {"r²SCAN": 1.16}, "at the valence edge": {"r²SCAN": 1.29}, "at mid-gap": {"r²SCAN": 1.67}, "at the conduction edge": {"HSE06": 2.09, "HISS": 2.15, "r²SCAN": 2.05}}, "against interstitial H, as found at one place 7.9 Å into the Si": {"at the valence edge, where HSE06 gives that the charge +1": {"r²SCAN": 0.04}, "at mid-gap, where HSE06 gives that the charge +1": {"r²SCAN": 0.8}}}, "reaction_energy_at_mid-gap_eV": {"exchanging atoms with H₂ molecules": {"r²SCAN": 0.67}}, "effect on the gap of Si": {"bare, it has the charge +1 across the gap, as a fixed charge or an ionised donor; with the passivant, it has a deep level in the gap": ["HSE06", "HISS"], "bare, it has the charge +1 across the gap, as a fixed charge or an ionised donor; with the passivant, it is neutral across the gap": ["TASK", "r²SCAN"]}, "lowest_held_charges_as_the_Fermi_level_rises_through_that_gap": {"bare": {"HSE06": ["+1"], "HISS": ["+1"], "TASK": ["+1"], "r²SCAN": ["+1"]}, "passivated": {"HSE06": ["+2", "0"], "HISS": ["+2", "0"], "TASK": ["0"], "r²SCAN": ["0"]}}, "charge_transition_levels_eV": {"bare": "No deep level was found.", "passivated": {"+2/+1, which are never the lowest together in HSE06": {"TASK": -0.06, "r²SCAN": -0.1}, "+2/0": {"HSE06": 0.09, "TASK": -0.1, "r²SCAN": -0.12}, "+1/0, which are never the lowest together in HSE06": {"HSE06": 0.02, "HISS": 0.18, "TASK": -0.14, "r²SCAN": -0.13}}}, "agreement_of_the_functionals": {"spread_of_the_binding_energy_at_mid-gap": "0.23 eV, or 15% of HSE06's binding energy", "all_give_the_reaction_with_the_elements_one_sign": true}, "bare_at_mid-gap_in_HSE06": [{"charge": "+1", "net_spin_moment_mu_B": 0, "atoms": [{"atom": "P256", "bonds_angstrom": {"Si95": 2.325, "Si80": 2.333, "Si94": 2.337, "Si77": 2.356}, "bond_angles_degrees": [107.3, 107.6, 108.7, 110.5, 111.3, 111.4], "iao_charge": -0.06}, {"atom": "Si94", "bonds_angstrom": {"O107": 1.63, "Si97": 2.292, "Si81": 2.335, "P256": 2.337}, "bond_angles_degrees": [99.2, 103.0, 111.2, 111.5, 114.3, 117.0], "iao_charge": 0.66, "iao_charge_in_the_clean_stack": -0.1}, {"atom": "Si102", "bonds_angstrom": {"O113": 1.646, "O107": 1.648, "Si93": 2.341, "Si101": 2.409}, "bond_angles_degrees": [99.1, 104.1, 110.1, 110.3, 110.3, 122.8], "iao_charge": 1.01, "iao_charge_in_the_clean_stack": 1.06}, {"atom": "Si101", "bonds_angstrom": {"O112": 1.623, "Si90": 2.348, "Si95": 2.386, "Si102": 2.409}, "bond_angles_degrees": [96.6, 105.7, 107.4, 111.5, 114.9, 120.6], "iao_charge": 0.54, "iao_charge_in_the_clean_stack": 1.0}, {"atom": "O107", "bonds_angstrom": {"Si94": 1.63, "Si102": 1.648}, "bond_angles_degrees": [139.3], "iao_charge": -0.88, "iao_charge_in_the_clean_stack": -0.85}, {"atom": "Al202", "bonds_angstrom": {"O112": 1.771, "O245": 1.779, "O183": 1.792, "O234": 1.912, "O113": 2.042}, "iao_charge": 1.29, "iao_charge_in_the_clean_stack": 1.32}, {"atom": "O112", "bonds_angstrom": {"Si101": 1.623, "Al202": 1.771}, "bond_angles_degrees": [121.7], "iao_charge": -0.9, "iao_charge_in_the_clean_stack": -0.85}, {"atom": "Al199", "bonds_angstrom": {"O235": 1.75, "O166": 1.758, "O230": 1.78, "O183": 1.843}, "bond_angles_degrees": [86.6, 99.2, 101.9, 107.9, 118.9, 136.3], "iao_charge": 1.37, "iao_charge_in_the_clean_stack": 1.37}], "new_bonds_angstrom": {"Si77–P256": 2.36, "Si80–P256": 2.33, "Si94–O107": 1.63, "Si94–P256": 2.34, "Si95–P256": 2.33, "Si101–Si102": 2.41, "O113–Al202": 2.04, "Al137–O216": 2.02, "Al161–O233": 1.98, "Al168–O186": 2.05, "O183–Al199": 1.84}, "broken_bonds_angstrom": {"Si94–Si102": 3.07, "Si101–O107": 3.36, "O107–Al202": 3.77, "O112–Al199": 2.84, "Al132–O186": 2.47, "O156–Al175": 2.52, "Al168–O196": 2.76, "Al175–O251": 2.74}, "largest_move_of_a_host_atom_angstrom": {"within 5 Å": 2.41, "beyond": 1.09}, "included_correction_for_periodic_images_eV": -0.01}], "passivated_in_HSE06": [{"charge": "+2", "net_spin_moment_mu_B": 0, "atoms": [{"atom": "P256", "bonds_angstrom": {"Si94": 2.314, "Si77": 2.352, "Si95": 2.392, "Si80": 2.399}, "bond_angles_degrees": [104.9, 106.9, 107.6, 111.1, 112.4, 114.0], "iao_charge": -0.03}, {"atom": "H257", "bonds_angstrom": {"Si94": 1.575, "Si81": 1.69}, "bond_angles_degrees": [136.3], "iao_charge": -0.1}, {"atom": "Si81", "bonds_angstrom": {"H257": 1.69, "Si78": 2.307, "Si89": 2.311, "Si73": 2.341}, "bond_angles_degrees": [81.4, 108.5, 111.2, 114.4, 117.4, 119.9], "iao_charge_in_the_clean_stack": 0.01}, {"atom": "Si94", "bonds_angstrom": {"H257": 1.575, "Si97": 2.307, "P256": 2.314, "Si102": 2.438}, "bond_angles_degrees": [97.0, 100.4, 106.0, 109.9, 115.9, 122.7], "iao_charge": 0.19, "iao_charge_in_the_clean_stack": -0.1}, {"atom": "Al132", "bonds_angstrom": {"O236": 1.83, "O164": 1.857, "O198": 1.911, "O178": 1.911, "O201": 1.934}, "iao_charge": 1.31, "iao_charge_in_the_clean_stack": 1.29}, {"atom": "O186", "bonds_angstrom": {"Al212": 1.76, "Al174": 1.78, "Al168": 2.153}, "bond_angles_degrees": [86.8, 110.2, 163.0], "iao_charge": -0.9, "iao_charge_in_the_clean_stack": -0.9}], "new_bonds_angstrom": {"Si77–P256": 2.35, "Si80–P256": 2.4, "Si81–H257": 1.69, "Si94–P256": 2.31, "Si94–H257": 1.58, "Si95–P256": 2.39}, "broken_bonds_angstrom": {"Si81–Si94": 3.03, "Al132–O186": 2.43}, "largest_move_of_a_host_atom_angstrom": {"within 5 Å": 0.4, "beyond": 0.26}, "included_correction_for_periodic_images_eV": 0.15}, {"charge": "+1", "net_spin_moment_mu_B": 1, "atoms": [{"atom": "P256", "bonds_angstrom": {"H257": 1.651, "Si77": 2.293, "Si94": 2.308, "Si95": 2.332}, "bond_angles_degrees": [99.7, 100.5, 101.0, 112.8, 118.2, 119.4], "iao_charge": 0.03}, {"atom": "H257", "bonds_angstrom": {"P256": 1.651, "Si80": 1.663}, "bond_angles_degrees": [174.8], "iao_charge": -0.06}], "new_bonds_angstrom": {"Si77–P256": 2.29, "Si80–H257": 1.66, "Si94–P256": 2.31, "Si95–P256": 2.33, "P256–H257": 1.65}, "largest_move_of_a_host_atom_angstrom": {"within 5 Å": 0.45, "beyond": 0.13}, "hirshfeld_spins": {"P256": 0.3, "H257": 0.05}, "hyperfine_couplings_MHz": [{"atom": "P256", "isotope": "P-31", "isotropic": 464.6, "principal_values": [332.7, 334.6, 726.5]}, {"atom": "Si80", "isotope": "Si-29", "isotropic": -105.5, "principal_values": [-185.7, -65.5, -65.4]}, {"atom": "Si101", "isotope": "Si-29", "isotropic": -33.3, "principal_values": [-37.6, -31.5, -30.8]}, {"atom": "H257", "isotope": "H-1", "isotropic": -12.2, "principal_values": [-33.6, -33.4, 30.5]}], "localised_orbitals": [{"eV": -0.6, "spin": "up", "filling": 1.0, "share_on_the_near_atoms": 0.54, "largest_shares": {"P256": 0.15, "Si80": 0.09, "H257": 0.09, "Si72": 0.02}}, {"eV": 0.39, "spin": "down", "filling": 0.0, "share_on_the_near_atoms": 0.73, "largest_shares": {"P256": 0.21, "Si80": 0.15, "H257": 0.12}}], "included_correction_for_periodic_images_eV": 0.04}, {"charge": "0", "net_spin_moment_mu_B": 0, "atoms": [{"atom": "P256", "bonds_angstrom": {"Si77": 2.254, "Si94": 2.263, "Si95": 2.274}, "bond_angles_degrees": [116.4, 121.2, 122.4]}, {"atom": "H257", "bonds_angstrom": {"Si80": 1.489}, "iao_charge": -0.08}], "new_bonds_angstrom": {"Si77–P256": 2.25, "Si80–H257": 1.49, "Si94–P256": 2.26, "Si95–P256": 2.27}, "largest_move_of_a_host_atom_angstrom": {"within 5 Å": 0.37, "beyond": 0.11}, "localised_orbitals": [{"eV": -0.39, "spin": "both", "filling": 1.0, "share_on_the_near_atoms": 0.4, "largest_shares": {"P256": 0.17, "H257": 0.04}}], "included_correction_for_periodic_images_eV": 0.0, "near_atoms_angstrom": {"H257": [0.63, -0.62, -0.62], "P256": [-0.63, 0.62, 0.62], "Si77": [-1.49, 1.49, -1.27], "Si94": [1.2, 1.64, 1.46], "Si95": [-1.53, -1.2, 1.64], "Si80": [1.48, -1.45, -1.51], "Si87": [-2.69, -2.51, -0.04], "Si97": [3.06, 0.49, 2.24], "Si83": [2.7, -2.74, -0.02], "Si72": [0.0, -2.72, -2.78], "Si65": [2.78, 0.05, -2.75], "O107": [-1.3, 1.34, 3.49], "Si102": [-0.33, 2.68, 2.97], "Si101": [-2.68, 0.41, 3.01], "Si85": [-2.86, 2.87, 0.02], "Si79": [-1.31, -3.99, -1.29], "Si91": [4.09, -1.3, 1.19], "Si93": [-1.42, 4.13, 1.4], "Si90": [-4.14, 1.44, 1.42]}}], "hydrogen's_vibrations_in_r²SCAN": {"charge": "0", "stretches_with_only_that_bond's_atoms_moving_per_cm": [{"bond": "Si80–H257", "length_angstrom": 1.496, "with_H": {"harmonic": 1994, "anharmonic_fundamental": 1838}, "with_D": {"harmonic": 1435, "anharmonic_fundamental": 1355}}], "harmonic_modes_of_its_H_with_all_other_atoms_held_per_cm": [597, 611, 1962], "their_zero_point_energy_eV": {"H": 0.197, "D": 0.139}}, "higher_forms_with_the_passivant": {"charge +2": {"r²SCAN": [{"eV_higher": 0.08, "net_spin_moment_mu_B": 0, "new_bonds_angstrom": {"Si70–H257": 1.65, "Si77–P256": 2.31, "Si77–H257": 1.6, "Si80–P256": 2.41, "Si94–P256": 2.36, "Si95–P256": 2.39}, "broken_bonds_angstrom": {"Si70–Si77": 3.17, "Al132–O186": 2.48}}, {"eV_higher": 0.32, "net_spin_moment_mu_B": 0, "new_bonds_angstrom": {"Si77–P256": 2.33, "Si94–P256": 2.33, "Si95–P256": 2.37, "P256–H257": 1.47}, "broken_bonds_angstrom": {"Al132–O186": 2.45}}, {"eV_higher": 0.45, "net_spin_moment_mu_B": 0, "new_bonds_angstrom": {"Si80–P256": 2.39, "Si94–P256": 2.33, "Si95–P256": 2.38, "P256–H257": 1.47}, "broken_bonds_angstrom": {"Al132–O186": 2.43}}, {"eV_higher": 0.63, "net_spin_moment_mu_B": 0, "new_bonds_angstrom": {"Si77–P256": 2.33, "Si80–P256": 2.37, "Si94–H257": 1.75, "Si95–P256": 2.36, "P256–H257": 1.52}, "broken_bonds_angstrom": {"Al132–O186": 2.41}}]}, "charge +1": {"r²SCAN": [{"net_spin_moment_mu_B": 1, "new_bonds_angstrom": {"Si77–P256": 2.35, "Si80–P256": 2.36, "Si94–P256": 2.36, "Si94–H257": 1.56, "Si95–P256": 2.38}}, {"eV_higher": 0.38, "net_spin_moment_mu_B": 1, "new_bonds_angstrom": {"Si77–P256": 2.31, "Si80–P256": 2.33, "Si94–H257": 1.69, "Si95–P256": 2.35, "P256–H257": 1.62}}, {"eV_higher": 0.48, "net_spin_moment_mu_B": 1, "new_bonds_angstrom": {"Si77–P256": 2.35, "Si80–P256": 2.42, "Si94–P256": 2.31, "Si94–H257": 1.54, "Si95–P256": 2.38}, "broken_bonds_angstrom": {"Si81–Si94": 3.28}}, {"eV_higher": 0.73, "net_spin_moment_mu_B": 1, "new_bonds_angstrom": {"Si77–P256": 2.33, "Si80–P256": 2.37, "Si94–P256": 2.35, "P256–H257": 1.43}}]}, "charge 0": {"r²SCAN": [{"eV_higher": 0.33, "net_spin_moment_mu_B": 0, "new_bonds_angstrom": {"Si77–P256": 2.34, "Si80–P256": 2.35, "Si94–P256": 2.37, "Si94–H257": 1.64, "Si95–P256": 2.38}}, {"eV_higher": 0.36, "net_spin_moment_mu_B": 0, "new_bonds_angstrom": {"Si77–H257": 1.48, "Si80–P256": 2.32, "Si94–P256": 2.29, "Si95–P256": 2.3}}, {"eV_higher": 0.41, "net_spin_moment_mu_B": 0, "new_bonds_angstrom": {"Si77–P256": 2.35, "Si80–P256": 2.46, "Si80–H257": 1.62, "Si94–P256": 2.32, "Si95–P256": 2.35}}, {"eV_higher": 0.69, "net_spin_moment_mu_B": 0, "new_bonds_angstrom": {"Si77–P256": 2.31, "Si80–P256": 2.35, "Si94–P256": 2.33, "P256–H257": 1.49}}]}}, "charges_tried_and_not_held_with_the_passivant": {"r²SCAN": {"−1": "an electron lay in the stack's own empty states, wholly or in part", "−2": "an electron lay in the stack's own empty states, wholly or in part"}}, "run_times": ["r²SCAN relaxation in our DFT code, 35 runs (255 to 256 atoms): 63 to 466 s each on 16 vCPUs (AMD EPYC, Intel Xeon).", "search of the defect's forms with the learned potential PET-MAD, 6 runs (255 to 256 atoms): 266 to 603 s each on 16 vCPUs (AMD EPYC, Intel Xeon).", "r²SCAN single point with a search for lower states in our DFT code, 4 runs (255 to 256 atoms): 123 to 231 s each on 16 vCPUs (AMD EPYC, Intel Xeon).", "r²SCAN rough single points on the proposed forms in our DFT code, 12 runs (255 to 256 atoms): 27 to 147 s each on 16 vCPUs (AMD EPYC, AMD EPYC 9755, Intel Xeon 6975P-C).", "r²SCAN relaxation in our DFT code, 49 runs (255 to 256 atoms): 10 to 20 s each on one H100.", "relaxations with a learned potential, and not DFT, 15 runs (255 to 256 atoms): 3 to 16 s each on one shared H100.", "r²SCAN single point with a search for lower states in our DFT code, 4 runs (255 to 256 atoms): 11 to 13 s each on one H100.", "HSE06 relaxation in our DFT code (255 atoms): 289 s on 16 vCPUs (AMD EPYC).", "HSE06 single point with a search for lower states in our DFT code (255 atoms): 433 s on 32 vCPUs (AMD EPYC).", "HSE06 relaxation in our DFT code, 9 runs (255 to 256 atoms): 14 to 30 s each on one H100.", "HSE06 single point with a search for lower states in our DFT code, 5 runs (255 to 256 atoms): 33 to 40 s each on one H100.", "HISS single point with a search for lower states in our DFT code, 4 runs (255 to 256 atoms): 48 to 49 s each on one H100.", "HISS single point with a search for lower states in our DFT code (255 atoms): 512 s on 32 vCPUs (AMD EPYC).", "TASK single point with a search for lower states in our DFT code, 4 runs (255 to 256 atoms): 11 to 13 s each on one H100.", "TASK single point with a search for lower states in our DFT code (255 atoms): 87 s on 16 vCPUs (AMD EPYC).", "r²SCAN displacements of hydrogen in our DFT code (256 atoms): 491 s on 16 vCPUs (Intel Xeon 6975P-C).", "HSE06 relaxation in our DFT code, 3 runs (256 atoms): 16 to 37 s each on one H200.", "HSE06 single point with a search for lower states in our DFT code, 2 runs (256 atoms): 34 to 35 s each on one H200."]}